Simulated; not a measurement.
{"formula": "SrAgO2", "space_group": "P4/mmm", "property": "orbital make-up of the electronic states", "method": {"name": "r²SCAN, with Löwdin's projections of the states", "program": "our DFT code", "known_error": "In our tests on 61 crystals, our DFT code and VASP agreed within 0.05 eV on a centre and 1 point on a share nine times in ten, but another choice of orbitals often changes a share by 10 to 60% of itself, and typically moves a centre by 0.1 eV, or by 0.3 for an early metal's d and 0.7 for a metal's p."}, "notes": ["Our DFT code projects the states on free atoms' orbitals, made orthogonal by Löwdin's method, and our own script averages over energy, so counts and shares are approximate.", "A shell's centre is the mean energy of the middle 80% of its filled states, over all its element's atoms, and its marks are the means around their 10% and 90% points. Its count includes its share of the bonds, so a formally empty shell has one too.", "What a shell has below the lowest energy that is counted, as in the 2s bands of N, O and F, is left out, so its count can be short.", "Energies are from the Fermi level, and states are counted down to −12 eV. A shell may have gaps between its marks, so its centre is a mean and needn't be a level. Weight in a distant band can pull a mark far out, and the centre too.", "Densities of states are of both spins, and are converged to about 5%, except beside narrow peaks and in dips. Those at the Fermi level are averaged over about 0.1 eV, so beside a steep edge they take in its tail.", "The rest of the states lies in shells that aren't named, such as most elements' outer s, or in no orbital, as between the atoms. Most metals' empty p shells aren't projected on, so their neighbours' counts and shares take in part of that weight.", "The empty d shell of Sr is projected on for the shares, and not for the counts.", "The d shell of Sr is wide enough to take in part of the neighbours' states, so its weight at the Fermi level can be too high."], "caution": "The crystal's structure or ground state is in some doubt; see the notes after the results.", "values": {"filled_shells": {"Ag 4d": {"electrons_per_atom": 9.4, "centre_eV": -4.28, "lower_mark_eV": -5.8, "upper_mark_eV": -1.6}, "O 2p": {"electrons_per_atom": 5.2, "centre_eV": -2.73, "lower_mark_eV": -5.6, "upper_mark_eV": -1.2}}, "states_at_the_fermi_level_per_eV_per_atom": 0.15, "mean_states_per_eV_per_atom_in_ranges_from_the_fermi_level": {"−1.5 to 0 eV": 0.53, "−0.3 to 0 eV": 0.17, "0 to 0.3 eV": 0.14, "0 to 1.5 eV": 0.11}, "shares_at_the_fermi_level_percent": {"O 2p": 48, "Ag 4d": 38, "Sr 4d": 1, "the rest": 12}, "states_at_the_fermi_level_per_eV_per_atom_of_its_element": {"Ag 4d": 0.23, "Sr 4d": 0.008, "O 2p": 0.14}}, "structure": {"cell": {"a": 4.198, "c": 3.363}, "sites": [["Ag", "1a", 0, 0, 0], ["Sr", "1d", 0.5, 0.5, 0.5], ["O", "2f", 0, 0.5, 0]], "relaxed_in": "r²SCAN", "starting_structure": "a calculated one from the Alexandria database"}, "ground_state": {"method": "r²SCAN", "program": "our DFT code", "energy_above_hull_meV_per_atom": 0, "magnetic_order": "none"}, "notes_on_the_results": {"notes": ["Within 1.5 eV of the Fermi level the density of states, per eV and atom and averaged over about 0.1 eV, is highest (1.68) at the lower end of that range. Within 1.5 eV of the Fermi level it is lowest (0.089) at the upper end of that range.", "The remaining notes are on the crystal's structure and ground state.", "The crystal's relaxation began in space group Pmma with 8 atoms in the primitive cell, and ended within 0.03 Å of the higher symmetry of space group P4/mmm.", "Learned potentials relaxed some other structures of this formula and put them higher, and DFT didn't calculate them, so one may still be lower.", "By the formula's charges, there are holes on its Ag or its anions, which r²SCAN may spread too far. So the real crystal may have moments or a gap, as most other salts with such holes do in our calculations."]}, "run_times": {"this_property": ["Our DFT code, r²SCAN single point with density of states, 2 runs (4 atoms, 891 k-points, 5,120-point k-mesh for the density of states): 24 to 28 s each on 4 vCPUs (Intel Xeon).", "Of these, the runs added for the analysis of the shells (methods run: r²SCAN) used 96 vCPU-seconds.", "Of these, the runs added for the analysis of the Fermi level (methods run: r²SCAN) used 1.9 vCPU-minutes.", "A calculation may also rest on runs that weren't added for it."]}}